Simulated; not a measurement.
{"formula": "CdIn2Te3Se", "space_group": "P1", "property": "relaxed structure and formation energy", "method": {"name": "r²SCAN+rVV10", "program": "dft"}, "notes": ["A learned potential took the relaxation's first steps, and DFT finished it. No distortion of lower symmetry was looked for, except any that an order of spins or orbitals brings, so the crystal may be unstable against one.", "The values with spin–orbit coupling rest on a further run, with no atom moved. All the others leave it out.", "The hull is built from a list of measured and predicted phases of these elements, in the same method. Most of those were relaxed by a learned potential and then loosely by DFT, which in a few left the potential's cell as it was.", "A label such as In1 counts that element's sites, in the structure's order.", "The formation energy is relative to hcp Cd, fcc In, trigonal Te and trigonal Se.", "Our list of phases has no other structure of this formula, so none was compared.", "The gap in r²SCAN+rVV10 is typically 20 to 30% too narrow, by our tests.", "With spin–orbit coupling a gap in r²SCAN+rVV10 is usually too narrow, so it needn't be nearer the real one than the gap without."], "values": {"formation_energy_eV_per_atom": -0.527, "energy_above_hull_meV_per_atom": 7, "cohesive_energy_eV_per_atom": 2.93, "band_gap_eV": 1.28, "gap_is_direct": true, "least_direct_gap_eV": 1.28, "density_g_per_cm3": 5.67, "volume_Å3_per_atom": 33.63, "magnetic_order": "none", "formation_energy_with_spin_orbit_eV_per_atom": -0.522, "band_gap_with_spin_orbit_eV": 1.06, "least_direct_gap_with_spin_orbit_eV": 1.06, "dimensions_of_bonding": 3, "is_polar": true, "nearest_neighbours_Å": {"In–Se": 2.62, "Cd–Se": 2.67, "In–Te": 2.79}, "neighbours": {"Cd": "1 Se at 2.67 Å and 3 Te at 2.83 Å [CdSeTe₃ tetrahedron, angles 104 to 114°]", "In1 and In2": "1 Se at 2.62 to 2.63 Å and 3 Te at 2.79 to 2.81 Å [InSeTe₃ tetrahedron, angles 102 to 121°]", "Te1, Te2 and Te3": "2 In at 2.79 to 2.81 Å and 1 Cd at 2.83 Å", "Se": "2 In at 2.62 and 2.63 Å and 1 Cd at 2.67 Å"}, "lowest_mixture_of_other_formulas": [{"formula": "CdIn2Te4", "space_group": "I-4", "share_of_atoms": 0.75, "formation_energy_eV_per_atom": -0.474, "structure_is_from": "the Materials Project"}, {"formula": "CdIn2Se4", "space_group": "I-4", "share_of_atoms": 0.25, "formation_energy_eV_per_atom": -0.714, "structure_is_from": "the Materials Project"}], "energy_above_that_mixture_meV_per_atom": 7}, "structure": {"cell": {"a": 6.197, "b": 6.219, "c": 7.49, "alpha": 114.33, "beta": 113.67, "gamma": 90.67}, "sites": [["Cd", "1a", 0, 0, 0], ["In", "1a", 0.5182, 0.5195, 1.0016], ["In", "1a", 0.7549, 0.2777, 0.5141], ["Te", "1a", 0.1463, 0.1066, 0.727], ["Te", "1a", 0.3756, 0.8733, 0.2839], ["Te", "1a", 0.9256, 0.4303, 0.2824], ["Se", "1a", 0.6097, 0.6412, 0.7395]], "relaxed_in": "r²SCAN+rVV10", "before_relaxation": {"source": "a calculated one from the Open Quantum Materials Database", "space_group": "P1", "cell": {"a": 6.292, "b": 6.308, "c": 7.613, "alpha": 114.36, "beta": 113.18, "gamma": 91.01}, "sites": [["Cd", "1a", 0, 0, 0], ["In", "1a", 0.5155, 0.516, 0.9996], ["In", "1a", 0.7549, 0.2727, 0.5124], ["Te", "1a", 0.1439, 0.1031, 0.7233], ["Te", "1a", 0.3716, 0.8707, 0.2802], ["Te", "1a", 0.9212, 0.4289, 0.2793], ["Se", "1a", 0.6138, 0.6371, 0.7406]]}}, "notes_on_the_results": {"notes": ["Through its 3 Te and 1 Se, Cd shares corners with 8 In. Through its 3 Te and 1 Se, each In shares corners with 4 Cd and 4 In (In–Se/Te–In 103 to 106°).", "No moments survive from a start with parallel spins.", "The band gap is direct, at Γ."], "on_the_method": {"known_error": "On compounds with a large volume per atom in our tests, it missed measured formation enthalpies by 0.06 eV per atom and volumes by 1.7% on average. Its competing phases and elements may have used any of our builds. Put on one zero, their energies agreed within 0.13 meV per atom in nine of ten, but about one magnetic run in fifty ended in another state."}}, "run_times": {"relaxation_and_ground_state": ["The learned potential PET-MAD, first guess at the structure, which DFT may not use (7 atoms): 11 s on 4 vCPUs (AMD EPYC).", "r²SCAN+rVV10 single point, 2 runs (7 atoms): 13 s (36 k-points) and 32 s (45 k-points, spin-polarised) on 4 vCPUs (Intel Xeon).", "r²SCAN+rVV10 single point (7 atoms, 180 k-points): 12 s on 16 vCPUs (Intel Xeon).", "r²SCAN+rVV10 relaxation (7 atoms, 45 k-points, 5 steps): 13 s on 16 vCPUs (Intel Xeon).", "r²SCAN+rVV10 single point with band energies (7 atoms, 45 k-points, bands at 196 k-points): 8 s on 16 vCPUs (AMD EPYC).", "r²SCAN+rVV10 single point with band energies (7 atoms, 45 k-points, bands at 7 k-points): 13 s on 4 vCPUs (Intel Xeon).", "r²SCAN+rVV10+SOC single point with band energies, 2 runs (7 atoms, 36 k-points): 17 s (bands at 12 k-points) and 17 s (with a search for the band edges over many further k-points) on 16 vCPUs (Intel Xeon).", "Together these used 22 vCPU-minutes."]}}